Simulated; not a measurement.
{"formula": "SbTe2Se6", "space_group": "C2/m", "property": "surface energy and work function", "of": {"face": "(4 0 -1)", "termination": "Se, with Te at 0.24 Å, Se at 0.47 Å, Se at 1.33 Å and Sb at 1.57 Å beneath it as cut"}, "method": {"name": "r²SCAN+rVV10 on a slab", "program": "dft", "known_error": "In our r²SCAN tests, work functions were 0.2 eV too low on average and up to 0.7 (37 faces of 16 crystals), and five elements' mean surface energies within 21% of measurement; compounds' are untested."}, "notes": ["The surface stress is rough: in our test on one face of a metal, it went from 0.8 to 1.9 N/m with the mesh and the thickness.", "Layers, chains or molecules can stay where the learned potential left them, with forces under the limit, so the outer atoms' moves are unsure.", "The cut breaks 9.7 Te–Se (2.80 Å) and 3.2 Sb–Se (2.81 Å) bonds per nm², for the two new faces together.", "The slab is bare and stoichiometric. A learned potential (PET-OMat) chose its cut and starting positions, from which r²SCAN+rVV10 relaxed it, with its middle held. A reconstruction may have been missed, and no other thickness was tried.", "The values leave out spin–orbit coupling."], "caution": "Some of these results are doubtful; see the notes after them.", "structure": {"cell": {"a": 16.924, "b": 3.878, "c": 7.674, "beta": 102.02}, "sites": [["Sb", "2a", 0, 0, 0], ["Te", "4i", 0.3335, 0, 0.6676], ["Se", "4i", 0.1696, 0, 0.0714], ["Se", "4i", 0.1643, 0, 0.598], ["Se", "4i", 0.496, 0, 0.2605]], "relaxed_in": "r²SCAN+rVV10", "starting_structure": "a calculated one from the Alexandria database", "slab": {"atoms": 27, "thickness_A": 12.0, "surface_cell": {"a": 3.88, "b": 16.03, "gamma": 83.1}}}, "values": {"surface_energy_J_per_m2": 0.42, "work_function_eV": 5.21, "tensile_surface_stress_averaged_over_directions_N_per_m": -0.2, "outer_atoms_move_out_from_slab_middle_A": {"Se": -1.05}}, "ground_state": {"method": "r²SCAN+rVV10", "program": "dft", "energy_above_hull_meV_per_atom": 35, "magnetic_order": "none"}, "notes_on_the_results": {"notes": ["Relaxing forms new Se–Se bonds of 2.51 Å.", "It moves Se atoms by up to 1.8 Å, so the values are of a face that has rearranged, and may no longer end as it was cut.", "Another cut of this face gives 0.3 J/m²."]}, "run_times": {"this_property": ["The learned potential PET-OMat, first guess at the structure, which DFT may not use (9 atoms): 13 s on 4 vCPUs (AMD EPYC).", "The learned potential PET-OMat, screening and relaxations of candidate slabs, 3 runs (at most 112 atoms): from 43 s (1 face) to 3.3 min (16 faces) on 16 vCPUs (Intel Xeon), summing to 5.2 min.", "r²SCAN+rVV10 relaxation in a fixed cell (18 atoms, 40 k-points, cell with vacuum, 4 steps): 55 s on 4 vCPUs (AMD EPYC 9R45).", "r²SCAN+rVV10 relaxation in a fixed cell, 3 runs (27 atoms, 30 k-points, cell with vacuum): from 76 s (8 steps) to 2.7 min (10 steps) on 16 vCPUs (Intel Xeon), summing to 5.5 min.", "r²SCAN+rVV10 single point (18 atoms, 84 k-points, cell with vacuum): 3.1 min on 4 vCPUs (Intel Xeon Platinum 8375C).", "r²SCAN+rVV10 single point, 6 runs: from 36 s (9 atoms, 924 k-points) to 79 s (27 atoms, 56 k-points, cell with vacuum) on 16 vCPUs, summing to 5.6 min.", "Together these used 4.6 vCPU-hours.", "These runs were for 4 cuts of its faces together."]}}